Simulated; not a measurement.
{"material": "amorphous Hf₀.₆Si₀.₄O₂ on 4H-SiC", "family": "amorphous insulators on GaN and silicon carbide", "design": {"channel": "4H-SiC", "host": "Hf", "guest": "Si", "share": 0.4, "nitrogen": 0}, "what": "one periodic stack of amorphous Hf₀.₆Si₀.₄O₂ and 4H-SiC(0001), with two interfaces", "formula": "Hf20C120H24O78Si133", "method": "Quenched from the melt with the learned potential PET-MAD, and partly relaxed in r²SCAN with the channel's inner planes held. The barriers use this stack's line-up, HSE06 edges for the channel, and dielectric-dependent PBE0 edges for the vibrating glass. The channel is two mirrored halves, whose backs are capped with hydrogen and face each other across a gap.", "check_against_measurements": {"summary": "Barriers for holes were compared with 18 photoemission values from three groups, mostly of simple oxides on GaN. A change of insulator within one group's values was 0.63 eV off, against 1.03 eV for predicting no change, but among the metal oxides alone it was hardly better than predicting no change. Barriers for electrons failed the same check (1.6 eV off, no better than no change), and oxynitrides, the interface's own dipole and the other properties are unchecked.", "properties": {"barrier for holes": {"bar": "missed, with an error in a change of 0.63 eV, where 0.5 was allowed and predicting no change gives 1.03", "least_change_taken_as_resolved": "0.65 eV"}}, "failed": {"barrier for electrons": "an error in a change of 1.63 eV, against a bar of 0.50 and 1.60 for predicting no change"}}, "caveats": ["The hybrid's gaps of these glasses can miss those of real films by about 2 eV either way. Silica's is 9.9 eV against a measured 8.9 (Afanas'ev and Stesmans, 2000), and MgO's barriers on GaN are 2.3 eV for holes and 0.1 for electrons, against a measured 1.2 and 2.8 (Supardan and colleagues, 2019)."], "caution": "Some of these results are doubtful; see the notes after them.", "against_photoemission": "This very pair wasn't compared. In the check's HfO₂ on 4H-SiC, the insulator's conduction edge over the channel's valence edge is 0.23 eV above one group's measured value, and the barrier for holes is 0.57 eV above one group's measured value. This design may miss by another amount.", "quench_ps": 13.8, "barriers_ev": {"electrons": 1.824, "holes": 2.415}, "r2scan_gap_at_one_k_point_ev": 1.292, "largest_force_left_ev_angstrom": 0.076, "structure_from_learned_potential": {"lattice_angstrom": [[9.228, 5.328, 0.0], [-9.228, 5.328, 0.0], [0.0, 0.0, 45.555]], "sites_fractional": [["Si", 0.9983, 0.5014, 0.601], ["Si", 0.168, 0.8381, 0.6037], ["Si", 0.992, 0.0008, 0.6049], ["Si", 0.1536, 0.3334, 0.604], ["Si", 0.3356, 0.6693, 0.6029], ["Si", 0.3305, 0.1655, 0.6006], ["Si", 0.4968, 0.5039, 0.5989], ["Si", 0.6638, 0.8375, 0.6011], ["Si", 0.4923, 0.0, 0.6034], ["Si", 0.6645, 0.3366, 0.6002], ["Si", 0.8322, 0.6686, 0.5936], ["Si", 0.8277, 0.1701, 0.601], ["C", 0.1672, 0.6697, 0.5897], ["C", 0.3291, 0.9998, 0.5869], ["C", 0.1605, 0.1677, 0.5901], ["C", 0.3262, 0.4985, 0.5885], ["C", 0.4976, 0.8356, 0.5878], ["C", 0.4966, 0.3366, 0.587], ["C", 0.6656, 0.6703, 0.5866], ["C", 0.8298, 0.0025, 0.5884], ["C", 0.6603, 0.1667, 0.588], ["C", 0.8336, 0.5028, 0.5865], ["C", 0.9994, 0.8368, 0.5891], ["C", 0.995, 0.3349, 0.5865], ["Si", 0.1678, 0.6677, 0.5472], ["Si", 0.3329, 0.9995, 0.5463], ["Si", 0.1649, 0.1671, 0.5474], ["Si", 0.3307, 0.4988, 0.5466], ["Si", 0.4993, 0.8342, 0.5466], ["Si", 0.4988, 0.3332, 0.5459], ["Si", 0.6663, 0.6674, 0.5449], ["Si", 0.8329, 0.0009, 0.5467], ["Si", 0.6649, 0.1658, 0.5466], ["Si", 0.8337, 0.4998, 0.5451], ["Si", 0.0011, 0.8352, 0.5462], ["Si", 0.9997, 0.3335, 0.546], ["C", 0.1667, 0.5, 0.5326], ["C", 0.3333, 0.8333, 0.5326], ["C", 0.1667, 1.0, 0.5326], ["C", 0.3333, 0.3333, 0.5326], ["C", 0.5, 0.6667, 0.5326], ["C", 0.5, 0.1667, 0.5326], ["C", 0.6667, 0.5, 0.5326], ["C", 0.8333, 0.8333, 0.5326], ["C", 0.6667, 1.0, 0.5326], ["C", 0.8333, 0.3333, 0.5326], ["C", 0.0, 0.6667, 0.5326], ["C", 0.0, 0.1667, 0.5326], ["Si", 0.1667, 0.5, 0.491], ["Si", 0.3333, 0.8333, 0.491], ["Si", 0.1667, 1.0, 0.491], ["Si", 0.3333, 0.3333, 0.491], ["Si", 0.5, 0.6667, 0.491], ["Si", 0.5, 0.1667, 0.491], ["Si", 0.6667, 0.5, 0.491], ["Si", 0.8333, 0.8333, 0.491], ["Si", 0.6667, 1.0, 0.491], ["Si", 0.8333, 0.3333, 0.491], ["Si", 0.0, 0.6667, 0.491], ["Si", 0.0, 0.1667, 0.491], ["C", 0.1667, 0.6667, 0.4772], ["C", 0.3333, 0.0, 0.4772], ["C", 0.1667, 0.1667, 0.4772], ["C", 0.3333, 0.5, 0.4772], ["C", 0.5, 0.8333, 0.4772], ["C", 0.5, 0.3333, 0.4772], ["C", 0.6667, 0.6667, 0.4772], ["C", 0.8333, 0.0, 0.4772], ["C", 0.6667, 0.1667, 0.4772], ["C", 0.8333, 0.5, 0.4772], ["C", 0.0, 0.8333, 0.4772], ["C", 0.0, 0.3333, 0.4772], ["Si", 0.1667, 0.6667, 0.4357], ["Si", 0.3333, 0.0, 0.4357], ["Si", 0.1667, 0.1667, 0.4357], ["Si", 0.3333, 0.5, 0.4357], ["Si", 0.5, 0.8333, 0.4357], ["Si", 0.5, 0.3333, 0.4357], ["Si", 0.6667, 0.6667, 0.4357], ["Si", 0.8333, 0.0, 0.4357], ["Si", 0.6667, 0.1667, 0.4357], ["Si", 0.8333, 0.5, 0.4357], ["Si", 0.0, 0.8333, 0.4357], ["Si", 0.0, 0.3333, 0.4357], ["C", 1.0, 0.5, 0.4221], ["C", 0.1667, 0.8333, 0.4221], ["C", 0.0, 0.0, 0.4221], ["C", 0.1667, 0.3333, 0.4221], ["C", 0.3333, 0.6667, 0.4221], ["C", 0.3333, 0.1667, 0.4221], ["C", 0.5, 0.5, 0.4221], ["C", 0.6667, 0.8333, 0.4221], ["C", 0.5, 1.0, 0.4221], ["C", 0.6667, 0.3333, 0.4221], ["C", 0.8333, 0.6667, 0.4221], ["C", 0.8333, 0.1667, 0.4221], ["Si", 1.0, 0.5, 0.3805], ["Si", 0.1667, 0.8333, 0.3805], ["Si", 0.0, 0.0, 0.3805], ["Si", 0.1667, 0.3333, 0.3805], ["Si", 0.3333, 0.6667, 0.3805], ["Si", 0.3333, 0.1667, 0.3805], ["Si", 0.5, 0.5, 0.3805], ["Si", 0.6667, 0.8333, 0.3805], ["Si", 0.5, 1.0, 0.3805], ["Si", 0.6667, 0.3333, 0.3805], ["Si", 0.8333, 0.6667, 0.3805], ["Si", 0.8333, 0.1667, 0.3805], ["C", 0.1667, 0.6667, 0.3666], ["C", 0.3333, 0.0, 0.3666], ["C", 0.1667, 0.1667, 0.3666], ["C", 0.3333, 0.5, 0.3666], ["C", 0.5, 0.8333, 0.3666], ["C", 0.5, 0.3333, 0.3666], ["C", 0.6667, 0.6667, 0.3666], ["C", 0.8333, 0.0, 0.3666], ["C", 0.6667, 0.1667, 0.3666], ["C", 0.8333, 0.5, 0.3666], ["C", 0.0, 0.8333, 0.3666], ["C", 0.0, 0.3333, 0.3666], ["H", 0.1667, 0.6667, 0.3431], ["H", 0.3333, 0.0, 0.3431], ["H", 0.1667, 0.1667, 0.3431], ["H", 0.3333, 0.5, 0.3431], ["H", 0.5, 0.8333, 0.3431], ["H", 0.5, 0.3333, 0.3431], ["H", 0.6667, 0.6667, 0.3431], ["H", 0.8333, 0.0, 0.3431], ["H", 0.6667, 0.1667, 0.3431], ["H", 0.8333, 0.5, 0.3431], ["H", 0.0, 0.8333, 0.3431], ["H", 0.0, 0.3333, 0.3431], ["Si", 0.0045, 0.5038, 0.9993], ["Si", 0.1643, 0.8328, 0.9997], ["Si", 0.9998, 0.0004, 0.9996], ["Si", 0.1682, 0.333, 0.0001], ["Si", 0.3362, 0.6718, 0.0006], ["Si", 0.3329, 0.166, 0.9991], ["Si", 0.5069, 0.5013, 0.0012], ["Si", 0.6681, 0.8372, 0.9967], ["Si", 0.5019, 0.0045, 0.9991], ["Si", 0.6665, 0.334, 0.0001], ["Si", 0.8363, 0.667, 0.9991], ["Si", 0.8351, 0.1704, 0.9999], ["C", 0.1686, 0.6691, 0.014], ["C", 0.3327, 0.9999, 0.013], ["C", 0.1671, 0.1666, 0.0137], ["C", 0.3374, 0.5019, 0.0134], ["C", 0.5041, 0.8377, 0.0128], ["C", 0.4998, 0.3324, 0.0138], ["C", 0.6707, 0.6714, 0.0124], ["C", 0.8331, 0.0009, 0.0125], ["C", 0.6679, 0.1694, 0.0141], ["C", 0.8347, 0.5003, 0.0133], ["C", 0.9991, 0.8337, 0.0139], ["C", 0.0031, 0.3363, 0.0132], ["Si", 0.1669, 0.6672, 0.0552], ["Si", 0.3331, 0.9998, 0.0548], ["Si", 0.1667, 0.1664, 0.0551], ["Si", 0.334, 0.5002, 0.0551], ["Si", 0.5014, 0.8345, 0.0547], ["Si", 0.4997, 0.3327, 0.0553], ["Si", 0.6677, 0.6684, 0.0547], ["Si", 0.8326, 0.9995, 0.0546], ["Si", 0.6668, 0.1672, 0.0552], ["Si", 0.8337, 0.5, 0.0549], ["Si", 0.9997, 0.8333, 0.0551], ["Si", 0.0005, 0.3339, 0.055], ["C", 0.1667, 0.5, 0.069], ["C", 0.3333, 0.8333, 0.069], ["C", 0.1667, 1.0, 0.069], ["C", 0.3333, 0.3333, 0.069], ["C", 0.5, 0.6667, 0.069], ["C", 0.5, 0.1667, 0.069], ["C", 0.6667, 0.5, 0.069], ["C", 0.8333, 0.8333, 0.069], ["C", 0.6667, 1.0, 0.069], ["C", 0.8333, 0.3333, 0.069], ["C", 0.0, 0.6667, 0.069], ["C", 0.0, 0.1667, 0.069], ["Si", 0.1667, 0.5, 0.1105], ["Si", 0.3333, 0.8333, 0.1105], ["Si", 0.1667, 1.0, 0.1105], ["Si", 0.3333, 0.3333, 0.1105], ["Si", 0.5, 0.6667, 0.1105], ["Si", 0.5, 0.1667, 0.1105], ["Si", 0.6667, 0.5, 0.1105], ["Si", 0.8333, 0.8333, 0.1105], ["Si", 0.6667, 1.0, 0.1105], ["Si", 0.8333, 0.3333, 0.1105], ["Si", 0.0, 0.6667, 0.1105], ["Si", 0.0, 0.1667, 0.1105], ["C", 0.1667, 0.6667, 0.1244], ["C", 0.3333, 0.0, 0.1244], ["C", 0.1667, 0.1667, 0.1244], ["C", 0.3333, 0.5, 0.1244], ["C", 0.5, 0.8333, 0.1244], ["C", 0.5, 0.3333, 0.1244], ["C", 0.6667, 0.6667, 0.1244], ["C", 0.8333, 0.0, 0.1244], ["C", 0.6667, 0.1667, 0.1244], ["C", 0.8333, 0.5, 0.1244], ["C", 0.0, 0.8333, 0.1244], ["C", 0.0, 0.3333, 0.1244], ["Si", 0.1667, 0.6667, 0.1658], ["Si", 0.3333, 0.0, 0.1658], ["Si", 0.1667, 0.1667, 0.1658], ["Si", 0.3333, 0.5, 0.1658], ["Si", 0.5, 0.8333, 0.1658], ["Si", 0.5, 0.3333, 0.1658], ["Si", 0.6667, 0.6667, 0.1658], ["Si", 0.8333, 0.0, 0.1658], ["Si", 0.6667, 0.1667, 0.1658], ["Si", 0.8333, 0.5, 0.1658], ["Si", 0.0, 0.8333, 0.1658], ["Si", 0.0, 0.3333, 0.1658], ["C", 1.0, 0.5, 0.1795], ["C", 0.1667, 0.8333, 0.1795], ["C", 0.0, 0.0, 0.1795], ["C", 0.1667, 0.3333, 0.1795], ["C", 0.3333, 0.6667, 0.1795], ["C", 0.3333, 0.1667, 0.1795], ["C", 0.5, 0.5, 0.1795], ["C", 0.6667, 0.8333, 0.1795], ["C", 0.5, 1.0, 0.1795], ["C", 0.6667, 0.3333, 0.1795], ["C", 0.8333, 0.6667, 0.1795], ["C", 0.8333, 0.1667, 0.1795], ["Si", 1.0, 0.5, 0.2211], ["Si", 0.1667, 0.8333, 0.2211], ["Si", 0.0, 0.0, 0.2211], ["Si", 0.1667, 0.3333, 0.2211], ["Si", 0.3333, 0.6667, 0.2211], ["Si", 0.3333, 0.1667, 0.2211], ["Si", 0.5, 0.5, 0.2211], ["Si", 0.6667, 0.8333, 0.2211], ["Si", 0.5, 1.0, 0.2211], ["Si", 0.6667, 0.3333, 0.2211], ["Si", 0.8333, 0.6667, 0.2211], ["Si", 0.8333, 0.1667, 0.2211], ["C", 0.1667, 0.6667, 0.2349], ["C", 0.3333, 0.0, 0.2349], ["C", 0.1667, 0.1667, 0.2349], ["C", 0.3333, 0.5, 0.2349], ["C", 0.5, 0.8333, 0.2349], ["C", 0.5, 0.3333, 0.2349], ["C", 0.6667, 0.6667, 0.2349], ["C", 0.8333, 0.0, 0.2349], ["C", 0.6667, 0.1667, 0.2349], ["C", 0.8333, 0.5, 0.2349], ["C", 0.0, 0.8333, 0.2349], ["C", 0.0, 0.3333, 0.2349], ["H", 0.1667, 0.6667, 0.2584], ["H", 0.3333, 0.0, 0.2584], ["H", 0.1667, 0.1667, 0.2584], ["H", 0.3333, 0.5, 0.2584], ["H", 0.5, 0.8333, 0.2584], ["H", 0.5, 0.3333, 0.2584], ["H", 0.6667, 0.6667, 0.2584], ["H", 0.8333, 0.0, 0.2584], ["H", 0.6667, 0.1667, 0.2584], ["H", 0.8333, 0.5, 0.2584], ["H", 0.0, 0.8333, 0.2584], ["H", 0.0, 0.3333, 0.2584], ["Si", 0.943, 0.0858, 0.781], ["Hf", 0.649, 0.9558, 0.7321], ["O", 0.9192, 0.3356, 0.686], ["O", 0.4891, 0.3344, 0.8505], ["O", 0.6673, 0.8364, 0.96], ["O", 0.1146, 0.2384, 0.7114], ["O", 0.1815, 0.34, 0.9641], ["O", 0.3642, 0.6657, 0.6386], ["O", 0.0048, 0.001, 0.9637], ["O", 0.3842, 0.0075, 0.7745], ["O", 0.1193, 0.8527, 0.9125], ["Hf", 0.6783, 0.1643, 0.9382], ["O", 0.9451, 0.7795, 0.867], ["Si", 0.8508, 0.3219, 0.7194], ["O", 0.7753, 0.3337, 0.8625], ["O", 0.9247, 0.1673, 0.8103], ["Hf", 0.514, 0.1833, 0.8659], ["O", 0.8321, 0.7483, 0.6876], ["O", 0.9835, 0.9582, 0.7828], ["O", 0.9819, 0.3454, 0.7405], ["O", 0.5174, 0.4998, 0.9642], ["O", 0.5922, 0.7465, 0.7449], ["Hf", 0.159, 0.3761, 0.8094], ["O", 0.8022, 0.0434, 0.7616], ["O", 0.4722, 0.9896, 0.6384], ["O", 0.7399, 0.331, 0.7909], ["O", 0.5303, 0.6656, 0.6867], ["Hf", 0.6708, 0.6454, 0.7163], ["O", 0.1016, 0.2398, 0.771], ["O", 0.1433, 0.8269, 0.9638], ["Hf", 0.9368, 0.9539, 0.6849], ["O", 0.5144, 0.0226, 0.9637], ["O", 0.843, 0.7137, 0.7497], ["O", 0.0151, 0.5832, 0.8903], ["O", 0.2382, 0.522, 0.9095], ["O", 0.1138, 0.3356, 0.6395], ["O", 0.3364, 0.3437, 0.6774], ["O", 0.3419, 0.6701, 0.965], ["O", 0.6609, 0.6684, 0.8625], ["Si", 0.9652, 0.3364, 0.6522], ["Hf", 0.7611, 0.5228, 0.7756], ["O", 0.9613, 0.6249, 0.7921], ["O", 0.6592, 0.5631, 0.8058], ["Si", 0.0845, 0.6084, 0.8069], ["O", 0.1749, 0.8531, 0.6389], ["Hf", 0.7998, 0.2604, 0.8226], ["O", 0.5912, 0.4715, 0.747], ["O", 0.6484, 0.813, 0.6366], ["O", 0.2788, 0.4821, 0.7421], ["O", 0.9998, 0.9677, 0.7269], ["Hf", 0.5102, 0.3542, 0.659], ["Si", 0.911, 0.4034, 0.8881], ["O", 0.5038, 0.7172, 0.9124], ["Si", 0.1285, 0.3364, 0.7394], ["Hf", 0.5927, 0.4199, 0.929], ["O", 0.4145, 0.4122, 0.9125], ["Hf", 0.3957, 0.9336, 0.8143], ["O", 0.1578, 0.1522, 0.9048], ["O", 0.3202, 0.7727, 0.8804], ["O", 0.3331, 0.9514, 0.7104], ["O", 0.1886, 0.576, 0.7861], ["Si", 0.2502, 0.2167, 0.7007], ["O", 0.8248, 0.3648, 0.9188], ["O", 0.984, 0.4839, 0.6366], ["Hf", 0.9884, 0.6531, 0.9369], ["O", 0.5872, 0.1015, 0.8319], ["O", 0.3925, 0.8133, 0.7445], ["O", 0.7897, 0.8424, 0.9072], ["O", 0.8354, 0.19, 0.6367], ["O", 0.0039, 0.3234, 0.8814], ["O", 0.9694, 0.9869, 0.6396], ["O", 0.5405, 0.2227, 0.9091], ["O", 0.6732, 0.3645, 0.6345], ["O", 0.6679, 0.004, 0.9138], ["Hf", 0.5162, 0.5213, 0.8363], ["O", 0.3509, 0.2215, 0.7278], ["O", 0.5001, 0.1921, 0.6828], ["O", 0.0163, 0.5252, 0.9636], ["O", 0.3643, 0.555, 0.8624], ["O", 0.1753, 0.0615, 0.6826], ["Si", 0.9941, 0.8682, 0.7533], ["O", 0.6532, 0.3309, 0.9636], ["Hf", 0.4031, 0.6548, 0.7692], ["Si", 0.5107, 0.6748, 0.6528], ["O", 0.7628, 0.5863, 0.9078], ["O", 0.6269, 0.4614, 0.6934], ["O", 0.3264, 0.1605, 0.963], ["O", 0.8299, 0.1767, 0.9645], ["O", 0.4636, 0.8064, 0.8023], ["Hf", 0.3433, 0.5066, 0.9451], ["O", 0.3528, 0.1676, 0.6356], ["O", 0.5131, 0.5318, 0.6352], ["O", 0.1338, 0.8427, 0.7525], ["O", 0.8399, 0.6563, 0.963], ["O", 0.0176, 0.4489, 0.8249], ["Si", 0.3644, 0.6567, 0.8893], ["O", 0.1839, 0.7552, 0.8264], ["O", 0.6882, 0.1707, 0.723], ["O", 0.7616, 0.9666, 0.699], ["O", 0.1949, 0.2879, 0.8426], ["Hf", 0.1966, 0.3311, 0.8848], ["Si", 0.7942, 0.7231, 0.8847], ["Hf", 0.3265, 0.0002, 0.6678], ["O", 0.7994, 0.4322, 0.7305], ["Hf", 0.144, 0.7992, 0.8715], ["O", 0.3252, 0.003, 0.8549], ["Si", 0.3049, 0.9057, 0.7448], ["Hf", 0.5653, 0.296, 0.7229], ["O", 0.373, 0.4975, 0.8017], ["Si", 0.6618, 0.8561, 0.9242], ["Hf", 0.16, 0.0316, 0.9371]]}, "structure_after_r2scan": {"lattice_angstrom": [[9.228, 5.328, 0.0], [-9.228, 5.328, 0.0], [0.0, 0.0, 45.555]], "sites_fractional": [["Si", 0.9995, 0.4994, 0.6015], ["Si", 0.1688, 0.8356, 0.6039], ["Si", 0.9937, 0.9985, 0.605], ["Si", 0.1558, 0.3315, 0.6039], ["Si", 0.337, 0.6673, 0.6033], ["Si", 0.332, 0.1634, 0.601], ["Si", 0.4977, 0.5013, 0.599], ["Si", 0.6649, 0.8352, 0.6015], ["Si", 0.4947, 0.9981, 0.6032], ["Si", 0.6664, 0.3354, 0.6005], ["Si", 0.8331, 0.6669, 0.5941], ["Si", 0.8292, 0.1681, 0.6013], ["C", 0.1682, 0.6675, 0.59], ["C", 0.3305, 0.9982, 0.5872], ["C", 0.1626, 0.1661, 0.5903], ["C", 0.3277, 0.4972, 0.5886], ["C", 0.4988, 0.8336, 0.588], ["C", 0.4979, 0.3346, 0.5872], ["C", 0.6663, 0.6682, 0.5868], ["C", 0.831, 0.0007, 0.5888], ["C", 0.6623, 0.1656, 0.5882], ["C", 0.8351, 0.5015, 0.5868], ["C", 0.0003, 0.835, 0.5891], ["C", 0.9963, 0.3332, 0.5867], ["Si", 0.1681, 0.6672, 0.5473], ["Si", 0.333, 0.9991, 0.5465], ["Si", 0.1653, 0.1667, 0.5476], ["Si", 0.3309, 0.4985, 0.5467], ["Si", 0.4995, 0.8339, 0.5467], ["Si", 0.4988, 0.3328, 0.546], ["Si", 0.6665, 0.6671, 0.5451], ["Si", 0.8329, 0.0006, 0.5469], ["Si", 0.6652, 0.1656, 0.5467], ["Si", 0.834, 0.4998, 0.5452], ["Si", 0.0011, 0.8345, 0.5463], ["Si", 0.9999, 0.3332, 0.5462], ["C", 0.1667, 0.5, 0.5326], ["C", 0.3333, 0.8333, 0.5326], ["C", 0.1667, 1.0, 0.5326], ["C", 0.3333, 0.3333, 0.5326], ["C", 0.5, 0.6667, 0.5326], ["C", 0.5, 0.1667, 0.5326], ["C", 0.6667, 0.5, 0.5326], ["C", 0.8333, 0.8333, 0.5326], ["C", 0.6667, 1.0, 0.5326], ["C", 0.8333, 0.3333, 0.5326], ["C", 0.0, 0.6667, 0.5326], ["C", 0.0, 0.1667, 0.5326], ["Si", 0.1667, 0.5, 0.491], ["Si", 0.3333, 0.8333, 0.491], ["Si", 0.1667, 1.0, 0.491], ["Si", 0.3333, 0.3333, 0.491], ["Si", 0.5, 0.6667, 0.491], ["Si", 0.5, 0.1667, 0.491], ["Si", 0.6667, 0.5, 0.491], ["Si", 0.8333, 0.8333, 0.491], ["Si", 0.6667, 1.0, 0.491], ["Si", 0.8333, 0.3333, 0.491], ["Si", 0.0, 0.6667, 0.491], ["Si", 0.0, 0.1667, 0.491], ["C", 0.1667, 0.6667, 0.4772], ["C", 0.3333, 0.0, 0.4772], ["C", 0.1667, 0.1667, 0.4772], ["C", 0.3333, 0.5, 0.4772], ["C", 0.5, 0.8333, 0.4772], ["C", 0.5, 0.3333, 0.4772], ["C", 0.6667, 0.6667, 0.4772], ["C", 0.8333, 0.0, 0.4772], ["C", 0.6667, 0.1667, 0.4772], ["C", 0.8333, 0.5, 0.4772], ["C", 0.0, 0.8333, 0.4772], ["C", 0.0, 0.3333, 0.4772], ["Si", 0.1667, 0.6667, 0.4357], ["Si", 0.3333, 0.0, 0.4357], ["Si", 0.1667, 0.1667, 0.4357], ["Si", 0.3333, 0.5, 0.4357], ["Si", 0.5, 0.8333, 0.4357], ["Si", 0.5, 0.3333, 0.4357], ["Si", 0.6667, 0.6667, 0.4357], ["Si", 0.8333, 0.0, 0.4357], ["Si", 0.6667, 0.1667, 0.4357], ["Si", 0.8333, 0.5, 0.4357], ["Si", 0.0, 0.8333, 0.4357], ["Si", 0.0, 0.3333, 0.4357], ["C", 1.0, 0.5, 0.4221], ["C", 0.1667, 0.8333, 0.4221], ["C", 0.0, 0.0, 0.4221], ["C", 0.1667, 0.3333, 0.4221], ["C", 0.3333, 0.6667, 0.4221], ["C", 0.3333, 0.1667, 0.4221], ["C", 0.5, 0.5, 0.4221], ["C", 0.6667, 0.8333, 0.4221], ["C", 0.5, 1.0, 0.4221], ["C", 0.6667, 0.3333, 0.4221], ["C", 0.8333, 0.6667, 0.4221], ["C", 0.8333, 0.1667, 0.4221], ["Si", 1.0, 0.5, 0.3805], ["Si", 0.1667, 0.8333, 0.3805], ["Si", 0.0, 0.0, 0.3805], ["Si", 0.1667, 0.3333, 0.3805], ["Si", 0.3333, 0.6667, 0.3805], ["Si", 0.3333, 0.1667, 0.3805], ["Si", 0.5, 0.5, 0.3805], ["Si", 0.6667, 0.8333, 0.3805], ["Si", 0.5, 1.0, 0.3805], ["Si", 0.6667, 0.3333, 0.3805], ["Si", 0.8333, 0.6667, 0.3805], ["Si", 0.8333, 0.1667, 0.3805], ["C", 0.1667, 0.6667, 0.3666], ["C", 0.3333, 0.0, 0.3666], ["C", 0.1667, 0.1667, 0.3666], ["C", 0.3333, 0.5, 0.3666], ["C", 0.5, 0.8333, 0.3666], ["C", 0.5, 0.3333, 0.3666], ["C", 0.6667, 0.6667, 0.3666], ["C", 0.8333, 0.0, 0.3666], ["C", 0.6667, 0.1667, 0.3666], ["C", 0.8333, 0.5, 0.3666], ["C", 0.0, 0.8333, 0.3666], ["C", 0.0, 0.3333, 0.3666], ["H", 0.1667, 0.6667, 0.3431], ["H", 0.3333, 0.0, 0.3431], ["H", 0.1667, 0.1667, 0.3431], ["H", 0.3333, 0.5, 0.3431], ["H", 0.5, 0.8333, 0.3431], ["H", 0.5, 0.3333, 0.3431], ["H", 0.6667, 0.6667, 0.3431], ["H", 0.8333, 0.0, 0.3431], ["H", 0.6667, 0.1667, 0.3431], ["H", 0.8333, 0.5, 0.3431], ["H", 0.0, 0.8333, 0.3431], ["H", 0.0, 0.3333, 0.3431], ["Si", 0.0039, 0.5013, 1.0], ["Si", 0.1642, 0.8306, 0.0002], ["Si", 0.0003, 0.9986, 0.9999], ["Si", 0.1678, 0.3313, 0.0004], ["Si", 0.3359, 0.6694, 0.0008], ["Si", 0.3328, 0.1639, 0.9995], ["Si", 0.5066, 0.4989, 0.0012], ["Si", 0.6678, 0.8339, 0.9972], ["Si", 0.502, 0.0019, 0.9995], ["Si", 0.6666, 0.3313, 0.0003], ["Si", 0.837, 0.6654, 0.9995], ["Si", 0.8349, 0.1677, 0.0004], ["C", 0.1687, 0.6672, 0.0142], ["C", 0.333, 0.9981, 0.0132], ["C", 0.1673, 0.1652, 0.0138], ["C", 0.3375, 0.5002, 0.0136], ["C", 0.5038, 0.8353, 0.013], ["C", 0.5, 0.3305, 0.0138], ["C", 0.6705, 0.6688, 0.0125], ["C", 0.8332, 0.9985, 0.0127], ["C", 0.6679, 0.1673, 0.0144], ["C", 0.8343, 0.4981, 0.0135], ["C", 0.9993, 0.8324, 0.0142], ["C", 0.0027, 0.3341, 0.0136], ["Si", 0.167, 0.667, 0.0553], ["Si", 0.333, 0.9994, 0.0549], ["Si", 0.1666, 0.1661, 0.0551], ["Si", 0.3342, 0.4999, 0.0552], ["Si", 0.5013, 0.8341, 0.0547], ["Si", 0.4996, 0.3323, 0.0553], ["Si", 0.6677, 0.6678, 0.0547], ["Si", 0.8327, 0.9991, 0.0547], ["Si", 0.6668, 0.1669, 0.0553], ["Si", 0.8335, 0.4994, 0.055], ["Si", 0.9996, 0.833, 0.0552], ["Si", 0.0003, 0.3336, 0.0551], ["C", 0.1667, 0.5, 0.069], ["C", 0.3333, 0.8333, 0.069], ["C", 0.1667, 1.0, 0.069], ["C", 0.3333, 0.3333, 0.069], ["C", 0.5, 0.6667, 0.069], ["C", 0.5, 0.1667, 0.069], ["C", 0.6667, 0.5, 0.069], ["C", 0.8333, 0.8333, 0.069], ["C", 0.6667, 1.0, 0.069], ["C", 0.8333, 0.3333, 0.069], ["C", 0.0, 0.6667, 0.069], ["C", 0.0, 0.1667, 0.069], ["Si", 0.1667, 0.5, 0.1105], ["Si", 0.3333, 0.8333, 0.1105], ["Si", 0.1667, 1.0, 0.1105], ["Si", 0.3333, 0.3333, 0.1105], ["Si", 0.5, 0.6667, 0.1105], ["Si", 0.5, 0.1667, 0.1105], ["Si", 0.6667, 0.5, 0.1105], ["Si", 0.8333, 0.8333, 0.1105], ["Si", 0.6667, 1.0, 0.1105], ["Si", 0.8333, 0.3333, 0.1105], ["Si", 0.0, 0.6667, 0.1105], ["Si", 0.0, 0.1667, 0.1105], ["C", 0.1667, 0.6667, 0.1244], ["C", 0.3333, 0.0, 0.1244], ["C", 0.1667, 0.1667, 0.1244], ["C", 0.3333, 0.5, 0.1244], ["C", 0.5, 0.8333, 0.1244], ["C", 0.5, 0.3333, 0.1244], ["C", 0.6667, 0.6667, 0.1244], ["C", 0.8333, 0.0, 0.1244], ["C", 0.6667, 0.1667, 0.1244], ["C", 0.8333, 0.5, 0.1244], ["C", 0.0, 0.8333, 0.1244], ["C", 0.0, 0.3333, 0.1244], ["Si", 0.1667, 0.6667, 0.1658], ["Si", 0.3333, 0.0, 0.1658], ["Si", 0.1667, 0.1667, 0.1658], ["Si", 0.3333, 0.5, 0.1658], ["Si", 0.5, 0.8333, 0.1658], ["Si", 0.5, 0.3333, 0.1658], ["Si", 0.6667, 0.6667, 0.1658], ["Si", 0.8333, 0.0, 0.1658], ["Si", 0.6667, 0.1667, 0.1658], ["Si", 0.8333, 0.5, 0.1658], ["Si", 0.0, 0.8333, 0.1658], ["Si", 0.0, 0.3333, 0.1658], ["C", 1.0, 0.5, 0.1795], ["C", 0.1667, 0.8333, 0.1795], ["C", 0.0, 0.0, 0.1795], ["C", 0.1667, 0.3333, 0.1795], ["C", 0.3333, 0.6667, 0.1795], ["C", 0.3333, 0.1667, 0.1795], ["C", 0.5, 0.5, 0.1795], ["C", 0.6667, 0.8333, 0.1795], ["C", 0.5, 1.0, 0.1795], ["C", 0.6667, 0.3333, 0.1795], ["C", 0.8333, 0.6667, 0.1795], ["C", 0.8333, 0.1667, 0.1795], ["Si", 1.0, 0.5, 0.2211], ["Si", 0.1667, 0.8333, 0.2211], ["Si", 0.0, 0.0, 0.2211], ["Si", 0.1667, 0.3333, 0.2211], ["Si", 0.3333, 0.6667, 0.2211], ["Si", 0.3333, 0.1667, 0.2211], ["Si", 0.5, 0.5, 0.2211], ["Si", 0.6667, 0.8333, 0.2211], ["Si", 0.5, 1.0, 0.2211], ["Si", 0.6667, 0.3333, 0.2211], ["Si", 0.8333, 0.6667, 0.2211], ["Si", 0.8333, 0.1667, 0.2211], ["C", 0.1667, 0.6667, 0.2349], ["C", 0.3333, 0.0, 0.2349], ["C", 0.1667, 0.1667, 0.2349], ["C", 0.3333, 0.5, 0.2349], ["C", 0.5, 0.8333, 0.2349], ["C", 0.5, 0.3333, 0.2349], ["C", 0.6667, 0.6667, 0.2349], ["C", 0.8333, 0.0, 0.2349], ["C", 0.6667, 0.1667, 0.2349], ["C", 0.8333, 0.5, 0.2349], ["C", 0.0, 0.8333, 0.2349], ["C", 0.0, 0.3333, 0.2349], ["H", 0.1667, 0.6667, 0.2584], ["H", 0.3333, 0.0, 0.2584], ["H", 0.1667, 0.1667, 0.2584], ["H", 0.3333, 0.5, 0.2584], ["H", 0.5, 0.8333, 0.2584], ["H", 0.5, 0.3333, 0.2584], ["H", 0.6667, 0.6667, 0.2584], ["H", 0.8333, 0.0, 0.2584], ["H", 0.6667, 0.1667, 0.2584], ["H", 0.8333, 0.5, 0.2584], ["H", 0.0, 0.8333, 0.2584], ["H", 0.0, 0.3333, 0.2584], ["Si", 0.9486, 0.0703, 0.7812], ["Hf", 0.6546, 0.9423, 0.732], ["O", 0.9284, 0.3291, 0.6865], ["O", 0.495, 0.3185, 0.8511], ["O", 0.6664, 0.829, 0.9605], ["O", 0.1161, 0.2222, 0.712], ["O", 0.1813, 0.3386, 0.9645], ["O", 0.3664, 0.6629, 0.6392], ["O", 0.008, 0.9976, 0.964], ["O", 0.3893, 0.9915, 0.7749], ["O", 0.1244, 0.8409, 0.9126], ["Hf", 0.6794, 0.1536, 0.9382], ["O", 0.944, 0.7646, 0.8684], ["Si", 0.8557, 0.3091, 0.7195], ["O", 0.7787, 0.3166, 0.8628], ["O", 0.9317, 0.1506, 0.8108], ["Hf", 0.5217, 0.1682, 0.866], ["O", 0.8408, 0.738, 0.6876], ["O", 0.9909, 0.9437, 0.7831], ["O", 0.9832, 0.3286, 0.7414], ["O", 0.5154, 0.4942, 0.9642], ["O", 0.5991, 0.7341, 0.7451], ["Hf", 0.1655, 0.3621, 0.8095], ["O", 0.8062, 0.0262, 0.762], ["O", 0.4777, 0.9865, 0.6384], ["O", 0.7464, 0.3176, 0.7919], ["O", 0.537, 0.659, 0.6868], ["Hf", 0.679, 0.6349, 0.7165], ["O", 0.1065, 0.2243, 0.771], ["O", 0.1436, 0.8234, 0.9643], ["Hf", 0.9446, 0.9431, 0.6848], ["O", 0.515, 0.0186, 0.9641], ["O", 0.8489, 0.7004, 0.75], ["O", 0.0162, 0.5694, 0.8897], ["O", 0.2387, 0.5099, 0.909], ["O", 0.119, 0.3332, 0.6396], ["O", 0.3427, 0.3373, 0.6797], ["O", 0.3409, 0.6652, 0.9652], ["O", 0.6585, 0.6489, 0.8634], ["Si", 0.9705, 0.3328, 0.6523], ["Hf", 0.7667, 0.5085, 0.7762], ["O", 0.9675, 0.6116, 0.7921], ["O", 0.6662, 0.5465, 0.807], ["Si", 0.0899, 0.5932, 0.807], ["O", 0.1762, 0.8484, 0.6392], ["Hf", 0.8054, 0.2429, 0.823], ["O", 0.597, 0.4589, 0.7475], ["O", 0.6498, 0.8079, 0.637], ["O", 0.2808, 0.4672, 0.7426], ["O", 0.0063, 0.9541, 0.7271], ["Hf", 0.5134, 0.3492, 0.6593], ["Si", 0.9155, 0.3898, 0.8881], ["O", 0.5026, 0.7044, 0.9131], ["Si", 0.1308, 0.3216, 0.7397], ["Hf", 0.5849, 0.4046, 0.9293], ["O", 0.4088, 0.3975, 0.9127], ["Hf", 0.4002, 0.9176, 0.8148], ["O", 0.1588, 0.137, 0.9052], ["O", 0.3219, 0.7596, 0.8804], ["O", 0.3425, 0.942, 0.7105], ["O", 0.1957, 0.5626, 0.7866], ["Si", 0.2553, 0.2056, 0.7018], ["O", 0.8314, 0.3502, 0.9189], ["O", 0.9867, 0.4799, 0.6372], ["Hf", 0.9863, 0.6438, 0.9372], ["O", 0.5936, 0.0834, 0.8322], ["O", 0.397, 0.7985, 0.7445], ["O", 0.7873, 0.8249, 0.9082], ["O", 0.8391, 0.1874, 0.6371], ["O", 0.0079, 0.3093, 0.8813], ["O", 0.9736, 0.9829, 0.6399], ["O", 0.5419, 0.2109, 0.9093], ["O", 0.6768, 0.3628, 0.6349], ["O", 0.6694, 0.9922, 0.9143], ["Hf", 0.518, 0.503, 0.8365], ["O", 0.3548, 0.2085, 0.729], ["O", 0.5029, 0.1849, 0.6828], ["O", 0.0145, 0.5197, 0.9642], ["O", 0.3695, 0.5428, 0.8624], ["O", 0.1827, 0.0522, 0.6832], ["Si", 0.0009, 0.8545, 0.7534], ["O", 0.6545, 0.3258, 0.9637], ["Hf", 0.4091, 0.6401, 0.7693], ["Si", 0.5125, 0.6695, 0.653], ["O", 0.7612, 0.5698, 0.9088], ["O", 0.6321, 0.4513, 0.6939], ["O", 0.3266, 0.1566, 0.9632], ["O", 0.8294, 0.1714, 0.9651], ["O", 0.4673, 0.7898, 0.8028], ["Hf", 0.3424, 0.5029, 0.9454], ["O", 0.3551, 0.1643, 0.6362], ["O", 0.5114, 0.5251, 0.6356], ["O", 0.1402, 0.8284, 0.7524], ["O", 0.8441, 0.6548, 0.9635], ["O", 0.0224, 0.4337, 0.8249], ["Si", 0.3663, 0.6435, 0.8889], ["O", 0.1882, 0.7395, 0.8267], ["O", 0.6936, 0.1574, 0.7231], ["O", 0.7723, 0.9567, 0.6998], ["O", 0.2052, 0.2784, 0.8428], ["Hf", 0.2003, 0.3163, 0.8853], ["Si", 0.7921, 0.7062, 0.8855], ["Hf", 0.3324, 0.9926, 0.6676], ["O", 0.8037, 0.4184, 0.731], ["Hf", 0.1451, 0.7861, 0.8718], ["O", 0.3316, 0.9894, 0.8552], ["Si", 0.3119, 0.8928, 0.7447], ["Hf", 0.5694, 0.2846, 0.723], ["O", 0.3794, 0.483, 0.8015], ["Si", 0.6614, 0.8436, 0.9247], ["Hf", 0.1613, 0.0186, 0.9381]]}, "definitions": "The barrier for holes is the channel's valence edge less the insulator's, and that for electrons is the insulator's conduction edge less the channel's. By our own rule, the glass's valence edge passes over one filled level for every 20 anions, which in oxides usually puts it 0.2 to 0.7 eV under the highest, and with nitrogen can put it further. Its conduction edge passes over up to as many empty levels that are spread over fewer than ten atoms.", "notes_on_the_results": {"known_limit": "Against 12 measured cases on GaN and SiC, ten of this method's conduction edges were within about 0.8 eV, as often high as low. MgO's was about 3 eV too low, and that of an oxide of Al and Ti 1.5 eV too high. So a change in the barrier for electrons between insulators was no better than predicting none. "}, "run_times": ["r²SCAN and HSE06 on the channel's crystal (8 atoms): 8 s on 16 vCPUs (Intel Xeon).", "melt, quench and vibrations of the glass with PET-MAD, 6 runs (105 atoms): 1,187 to 1,259 s each on 4 vCPUs (Intel Xeon).", "r²SCAN relaxation of the glass in the DFT code, 6 runs (105 atoms): 178 to 429 s each on 16 vCPUs (AMD EPYC, Intel Xeon).", "levels of the glass in the DFT code, once with HSE06 and twice with dielectric-dependent PBE0, 6 runs (105 atoms): 356 to 573 s each on 16 vCPUs (AMD EPYC, Intel Xeon).", "melt and quench of the insulator on the channel with PET-MAD, 10 runs (279 atoms): 762 to 1,718 s each on 16 vCPUs (AMD EPYC, Intel Xeon).", "r²SCAN relaxation of the stack in the DFT code, 10 runs (375 atoms): 194 to 425 s each on 16 vCPUs (AMD EPYC, Intel Xeon)."]}